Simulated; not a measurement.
{"formula": "HfSi", "space_group": "Pnma", "property": "Seebeck coefficient against doping and temperature", "of": {"carriers": "electrons"}, "method": {"name": "Boltzmann equation at a constant relaxation time, on HSE06's bands with spin–orbit coupling, as our own script fitted them to its levels and r²SCAN's", "program": "The DFT code and BoltzTraP2 26.3.1", "known_error": "In our tests on five undoped semimetals at 300 K, it had the wrong sign in two, and missed the measured coefficients by 8 to 79 μV/K, while it gave another, Fe₂VAl, a false gap of about 1 eV. Our only test on a doped crystal whose bands overlap by over 0.1 eV in r²SCAN was Cu₃SbSe₄, which is really a semiconductor, and there it missed measured coefficients by up to 370 μV/K."}, "notes": ["BoltzTraP2 interpolated the bands from 804 k-points that symmetry leaves distinct, and misses further points near the edges by about 9 meV.", "Each mass is that of one parabolic band with as many electrons and the same conductivity or Seebeck coefficient. Those are of the electrons alone, and count the undoped crystal's own among them.", "The values without an axis are for grains of all orientations side by side.", "While one sign of carrier conducts, the coefficient depends on how the relaxation time changes with energy, and not on its length. The second set of values has scattering in proportion to the density of states, which in doped crystals missed measurements by more, nearly always falling short, and sometimes had the wrong sign. Among undoped semimetals it had the measured sign in CoSi, NbP, NbAs and TaAs, but on r²SCAN's bands not in Fe₂VAl.", "Doping only moves the Fermi level in the static crystal's bands, which is crude at 10²¹ per cm³. Phonon drag and polarons are left out, and whether the crystal can be so doped or so heated isn't calculated."], "caution": "Some of these results are doubtful; see the notes after them.", "structure": {"cell": {"a": 6.872, "b": 3.766, "c": 5.229}, "sites": [["Hf", "4c", 0.1751, 0.25, 0.1256], ["Si", "4c", 0.0433, 0.25, 0.6392]], "relaxed_in": "r²SCAN", "starting_structure": "a measured one from the Crystallography Open Database"}, "values": {"net_doping_per_cm3": [1e+18, 1e+19, 1e+20, 1e+21], "seebeck_coefficient_microvolt_per_K": {"300 K": [-21, -21, -22, -23], "600 K": [-30, -31, -33, -41], "900 K": [-32, -33, -36, -51]}, "seebeck_coefficient_with_scattering_by_density_of_states_microvolt_per_K": {"300 K": [-13, -14, -15, -15], "600 K": [-20, -20, -22, -22], "900 K": [-23, -23, -24, -24]}, "seebeck_coefficient_by_axis_microvolt_per_K": {"a": {"300 K": [-23, -23, -23, -19], "600 K": [-30, -30, -32, -36], "900 K": [-29, -29, -32, -43]}, "b": {"300 K": [-17, -17, -18, -19], "600 K": [-23, -23, -25, -34], "900 K": [-23, -24, -26, -41]}, "c": {"300 K": [-25, -25, -27, -30], "600 K": [-40, -40, -44, -55], "900 K": [-47, -47, -51, -70]}}, "conductivity_over_relaxation_time_1e18_per_ohm_m_s": {"300 K": [100, 100, 110, 150], "600 K": [110, 110, 110, 150], "900 K": [120, 120, 120, 160]}, "conductivity_over_relaxation_time_by_axis_1e18_per_ohm_m_s": {"a": {"300 K": [110, 110, 110, 150], "600 K": [110, 110, 120, 150], "900 K": [120, 120, 120, 150]}, "b": {"300 K": [120, 120, 120, 160], "600 K": [120, 120, 130, 160], "900 K": [140, 140, 140, 170]}, "c": {"300 K": [87, 88, 91, 140], "600 K": [96, 96, 99, 150], "900 K": [110, 110, 110, 150]}}, "undoped_seebeck_coefficient_microvolt_per_K": {"300 K": -21, "600 K": -30, "900 K": -32}, "undoped_seebeck_coefficient_with_scattering_by_density_of_states_microvolt_per_K": {"300 K": -13, "600 K": -20, "900 K": -23}, "undoped_seebeck_coefficient_by_axis_microvolt_per_K": {"a": {"300 K": -23, "600 K": -30, "900 K": -29}, "b": {"300 K": -17, "600 K": -23, "900 K": -23}, "c": {"300 K": -25, "600 K": -40, "900 K": -47}}, "undoped_conductivity_over_relaxation_time_1e18_per_ohm_m_s": {"300 K": 100, "600 K": 110, "900 K": 120}, "undoped_conductivity_over_relaxation_time_by_axis_1e18_per_ohm_m_s": {"a": {"300 K": 110, "600 K": 110, "900 K": 120}, "b": {"300 K": 120, "600 K": 120, "900 K": 140}, "c": {"300 K": 87, "600 K": 96, "900 K": 110}}, "undoped_carriers_of_each_sign_per_cm3": {"300 K": 4e+20, "600 K": 4.7e+20, "900 K": 5.8e+20}, "fermi_level_above_the_conduction_band_bottom_eV": {"300 K": [0.2, 0.2, 0.21, 0.33], "600 K": [0.2, 0.2, 0.21, 0.32], "900 K": [0.2, 0.2, 0.21, 0.31]}, "conductivity_mass_in_electron_masses": {"300 K": [0.16, 0.16, 0.17, 0.22], "600 K": [0.18, 0.18, 0.19, 0.23], "900 K": [0.21, 0.21, 0.21, 0.25]}, "seebeck_mass_in_electron_masses": {"300 K": [1.1, 1.1, 1.1, 1.1], "600 K": [1.1, 1.1, 1.1, 1.1], "900 K": [1.1, 1.1, 1.1, 1.1]}, "highest_power_factor_over_relaxation_time_1e10_W_per_m_K2_s": {"300 K": 7.8, "600 K": 26, "900 K": 41}, "doping_at_that_power_factor_per_cm3": {"300 K": 1e+21, "600 K": 1e+21, "900 K": 1e+21}, "seebeck_coefficient_at_that_power_factor_microvolt_per_K": {"300 K": -23, "600 K": -41, "900 K": -51}, "overlap_of_these_bands_eV": 0.43}, "ground_state": {"method": "r²SCAN", "program": "dft", "energy_above_hull_meV_per_atom": 0, "magnetic_order": "none"}, "notes_on_the_results": {"notes": ["The bands are r²SCAN's, corrected by a fit to HSE06's own levels at 56 k-points. Near the edges the fit misses a point that is left out of it by about 16 meV, on average.", "The bands have an overlap of 0.43 eV, against an overlap of 0.46 eV in r²SCAN with spin–orbit coupling. A narrow gap or an overlap can change much with the method, and these results with it. HSE06 was made self-consistent on a thin k-mesh, which can widen a narrow gap by about 0.05 eV.", "Within 0.3 eV of their bottom, the conduction bands have minima at a point near k = (0.25, 0.08, 0.22) (8 valleys), at a point near k = (0, 0.49, 0.43) (2 valleys, 0.07 eV higher), at a point near k = (0, 0.5, 0.43) (2 valleys, 0.09 eV higher), at a point near k = (0.2, 0.11, 0.01) (4 valleys, 0.15 eV higher) and further off at other points. Here k is in the reciprocal axes of the conventional cell. Valleys with a barrier of under 15 meV between them count as one.", "If the real crystal has a gap, even HSE06 may leave it too narrow or closed, since the structure was relaxed without one, which can move the bonds that set it.", "The undoped crystal's own electrons and holes change the coefficient by 10 μV/K or more up to 10²¹ per cm³ at 300 K, up to 10²¹ at 600 K and up to 10²¹ at 900 K, and the second set's often at heavier doping and lower temperature too. Those values hang on the overlap, and on giving electrons and holes the same relaxation time.", "The undoped values hang on the overlap, and the coefficient above all on the assumption that electrons and holes have the same relaxation time.", "The highest power factor is sought among the dopings of 10¹⁷ to 10²¹ per cm³ that give the coefficient the carriers' own sign, and leave the Fermi level within 0.5 eV of the overlap. At 300, 600 and 900 K it is still rising at one of those limits. At 300, 600 and 900 K its coefficient is under 100 μV/K in size, so the carriers' own conduction of heat would leave a poor thermoelectric.", "The remaining notes are on the crystal's structure and ground state.", "Learned potentials relaxed some other structures of this formula and put them higher, and DFT didn't calculate them, so one may still be lower."]}, "run_times": {"this_property": ["r²SCAN+SOC single point with band energies, 14 runs (8 atoms, 360 k-points): from 25 s (bands at 4 k-points) to 1.8 min (bands at 60 k-points) on 16 vCPUs, summing to 14 min.", "Gaussian-process model of a hybrid's correction to the bands, 4 runs: 2 s each on 4 vCPUs (AMD EPYC), summing to 8 s.", "HSE06+SOC single point with band energies, 3 runs (8 atoms, 32 k-points, light settings): from 3.6 min (bands at 12 k-points) to 5.5 min (bands at 18 k-points) on 16 vCPUs (AMD EPYC), summing to 14 min.", "BoltzTraP2, band interpolation and Boltzmann transport (8 atoms, 8 bands, 804 irreducible k-points): 36 s on 4 vCPUs (AMD EPYC).", "BoltzTraP2, band interpolation and search for valleys (8 atoms, 8 bands, 804 irreducible k-points): 31 s on 4 vCPUs (AMD EPYC).", "Together these used 7.6 vCPU-hours."]}}